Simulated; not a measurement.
{"formula": "CuSnSb", "space_group": "F-43m", "property": "band gap", "method": {"name": "HSE06, without phonons or spin–orbit coupling, but for the values that name the coupling", "program": "dft", "known_error": "In our tests HSE06 closed several narrow gaps, of up to 0.3 eV, and an optical one of 0.75 eV. A zero can also be false where the real crystal has a lower symmetry."}, "values": {"band_gap_eV": 0.0, "band_gap_with_spin_orbit_eV": 0.0}, "structure": {"cell": {"a": 6.516}, "sites": [["Cu", "4a", 0, 0, 0], ["Sn", "4c", 0.25, 0.25, 0.25], ["Sb", "4d", 0.75, 0.75, 0.75]], "relaxed_in": "r²SCAN", "starting_structure": "a calculated one from the Alexandria database"}, "ground_state": {"method": "r²SCAN", "program": "dft", "energy_above_hull_meV_per_atom": 134, "band_gap_eV": 0.0, "band_gap_with_spin_orbit_eV": 0.0, "magnetic_order": "none"}, "notes_on_the_results": {"notes": ["The valence and conduction bands overlap, by at least 0.16 eV.", "When HSE06 is made self-consistent with spin–orbit coupling, any gap is still under 0.05 eV."]}, "run_times": {"this_property": ["HSE06 single point with band energies (3 atoms, 6×6×6 k-mesh, bands at 9 k-points): 12 s on 16 vCPUs (AMD EPYC).", "HSE06+SOC single point with band energies (3 atoms, 6×6×6 k-mesh, bands at 2 k-points): 71 s on 16 vCPUs (AMD EPYC).", "Together these used 22 vCPU-minutes."]}}